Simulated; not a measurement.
{"material": "amorphous Sn₈₀Zr₂₀ oxide", "family": "amorphous oxide semiconductors", "design": {"base": "Sn", "second": "Zr", "second_percent": 20, "third": null, "third_percent": 0, "fourth": null, "fourth_percent": 0}, "nominal_atomic_percent": {"O": 66.67, "Sn": 26.67, "Zr": 6.67}, "method": "One cell of this glass, which learned potentials quenched from the melt and DFT then relaxed. One cell's values scatter about the glass's. Springs kept the hot anions from pairing. So fast a quench leaves more disorder than a real glass has, and the composition may really crystallise or unmix. VASP then calculated the cells in r²SCAN+rVV10 at one k-point, without spin. A cell counts as relaxed if no force is over 0.15 eV/Å. A learned potential proposes how the ions follow a strain or a field, and directions in which it slides are pinned. That can leave one cell's modulus a fifth too high. The moduli are Voigt's averages, an upper bound. Neighbours are counted within 1.32 times the cation's usual distance to its three nearest anions, and their means are over the cations. The mean bond length averages each kind of bond's median. The formation energy is from the elements' crystals and molecules, whose runs had their own cutoff and k-meshes, with no correction. The electrons' responses are plain r²SCAN's. ε∞ is from our DFT code, by perturbation theory on a 3×3×3 mesh, with the cells as VASP had relaxed them. The ions' part of κ is VASP's, with Born charges from a finite field at one k-point. The spectrum is VASP's, of independent electrons on a 3×3×3 mesh, with the empty bands raised by HSE06's shift. Tauc's line is fitted where α is 30,000 to 200,000 per cm, and no gap is given where it ends well below the cells' lowest transitions. The index is at 633 nm, from our DFT code's ε∞, with that spectrum's dispersion.", "check_against_measurements": {"summary": "Against measurements on dense films and bulk glasses of oxides and oxynitrides, this method's mean error, and its root-mean-square error in a change, were: density 1% low and 5% (45 cases); Young's modulus 18% low and 21% (29 cases); index 1% high and 3% (34 cases); dielectric constant κ 3% low and 37% (76 cases); Tauc gap 13% low and 23% (31 cases, and 1 with no value). Over amorphous materials of all sorts, they were 1% high and 2% for 50 bond lengths, and 1% high and 13% for 53 coordination numbers. No formation energy or thermal conductivity was compared. Those cases had ε∞ from VASP's finite field at one k-point, so the index and κ with our DFT code's ε∞ haven't been compared with measurements.", "properties": {"density": {"bar": "met", "least_change_taken_as_resolved": "12%"}, "Young's modulus": {"bar": "missed, with an error in a change of 21% (23% among films), against a bar of 11% and 64% for predicting no change", "least_change_taken_as_resolved": "26%"}, "refractive index": {"bar": "missed, with an error in a change of 4.1% among films, against a bar of 3.5% and 19% for predicting no change", "least_change_taken_as_resolved": "7%"}, "dielectric constant κ": {"bar": "missed, with an error in a change of 37% (45% among films), against a bar of 15% and 90% for predicting no change", "least_change_taken_as_resolved": "57%"}, "mean bond length": {"bar": "missed, with an error in a change of 2.7% among films, against a bar of 2% and 22% for predicting no change", "least_change_taken_as_resolved": "4%"}, "mean coordination number": {"bar": "missed, with an error in a change of 13% (15% among films), against a bar of 10% and 69% for predicting no change", "least_change_taken_as_resolved": "17%"}}}, "atoms_in_the_cell": {"O": 68, "Sn": 27, "Zr": 7}, "density_g_per_cm3": 6.411, "youngs_modulus_gpa": 135.26, "mean_coordination": 5.941, "mean_bond_length_angstrom": 2.085, "formation_energy_ev_per_atom": -2.121, "static_dielectric_constant": 17.062, "refractive_index": 2.147, "tauc_gap_ev": 2.998, "bulk_modulus_gpa": 121.121, "shear_modulus_gpa": 51.474, "electronic_dielectric_constant": 4.422, "hse06_gap_between_levels_at_gamma_ev": 2.711, "failures": [], "structure_from_the_learned_potential": {"cubic_cell_side_angstrom": 10.853, "positions_angstrom": {"O": [[10.374, 5.747, 1.406], [9.787, 8.335, 2.374], [1.234, 9.696, 3.954], [10.032, 0.209, 1.766], [9.497, 2.084, 9.121], [6.566, 8.712, 10.702], [8.429, 10.492, 7.809], [7.488, 7.872, 7.851], [5.303, 6.452, 7.411], [5.103, 9.074, 7.974], [6.296, 3.969, 1.79], [3.827, 3.049, 8.265], [10.033, 5.506, 8.92], [7.712, 0.611, 10.361], [3.905, 9.37, 4.339], [3.619, 3.659, 0.919], [2.52, 5.77, 8.675], [8.59, 3.887, 0.262], [7.124, 6.212, 9.758], [1.48, 4.314, 10.529], [7.674, 6.163, 1.531], [5.379, 6.303, 4.68], [8.961, 7.147, 5.425], [5.955, 0.774, 8.18], [4.639, 9.882, 1.922], [9.554, 4.047, 6.136], [7.53, 5.037, 3.912], [4.941, 5.036, 9.702], [0.551, 0.532, 6.873], [10.738, 10.31, 9.803], [7.3, 10.212, 2.014], [4.672, 6.127, 1.331], [1.985, 9.428, 8.192], [5.844, 2.912, 6.117], [6.765, 3.373, 8.897], [1.35, 3.496, 2.375], [2.334, 1.209, 9.923], [3.9, 2.998, 3.935], [10.807, 2.376, 0.415], [5.365, 1.646, 0.397], [10.239, 7.971, 8.098], [6.579, 7.947, 2.939], [7.202, 4.96, 6.66], [1.741, 9.395, 1.124], [0.489, 6.929, 4.114], [10.814, 1.703, 4.405], [3.82, 7.628, 10.068], [0.441, 8.933, 6.222], [6.621, 8.669, 5.444], [2.622, 1.272, 2.104], [0.591, 3.208, 8.174], [10.291, 4.616, 3.701], [2.775, 5.464, 3.816], [1.939, 6.675, 1.406], [3.59, 0.567, 6.886], [1.544, 3.129, 5.79], [5.548, 1.109, 3.379], [3.757, 4.685, 6.381], [8.913, 10.174, 4.452], [6.106, 0.155, 5.501], [9.275, 8.05, 10.778], [8.52, 1.912, 6.514], [2.796, 0.715, 4.597], [4.293, 10.379, 10.051], [2.832, 7.876, 6.368], [8.286, 2.619, 3.423], [1.213, 7.741, 9.993], [1.069, 5.771, 6.581]], "Sn": [[9.68, 0.772, 10.776], [2.798, 10.159, 2.73], [7.713, 1.599, 8.463], [10.401, 3.85, 9.891], [9.271, 0.912, 3.386], [10.325, 5.699, 5.404], [8.832, 7.031, 9.115], [6.95, 6.832, 6.048], [4.636, 1.525, 5.266], [1.883, 2.395, 3.924], [1.983, 2.522, 0.554], [0.233, 7.72, 0.892], [6.628, 9.869, 7.085], [10.607, 2.309, 6.468], [5.965, 10.594, 0.451], [1.107, 5.463, 2.76], [4.803, 2.516, 2.11], [5.612, 7.562, 9.145], [3.506, 6.359, 5.345], [5.979, 5.989, 2.759], [2.597, 9.311, 10.145], [6.651, 4.444, 10.658], [7.899, 8.263, 1.437], [10.434, 9.973, 7.88], [4.003, 1.11, 8.801], [2.186, 4.146, 7.505], [5.374, 4.38, 7.674]], "Zr": [[10.333, 8.724, 4.376], [3.22, 5.663, 10.826], [7.68, 3.442, 5.333], [2.328, 9.917, 5.951], [5.908, 9.789, 3.727], [1.401, 7.344, 7.942], [8.799, 4.574, 2.265]]}}, "structure_relaxed_by_dft": {"cubic_cell_side_angstrom": 10.85, "positions_angstrom": {"O": [[10.382, 5.744, 1.388], [9.781, 8.333, 2.376], [1.237, 9.686, 3.953], [10.026, 0.193, 1.762], [9.498, 2.088, 9.12], [6.56, 8.712, 10.703], [8.435, 10.499, 7.803], [7.495, 7.88, 7.845], [5.316, 6.456, 7.419], [5.092, 9.076, 7.973], [6.312, 3.963, 1.787], [3.832, 3.042, 8.247], [10.019, 5.501, 8.926], [7.713, 0.612, 10.365], [3.903, 9.342, 4.327], [3.619, 3.658, 0.923], [2.516, 5.762, 8.676], [8.588, 3.904, 0.25], [7.117, 6.217, 9.765], [1.479, 4.317, 10.535], [7.684, 6.167, 1.536], [5.389, 6.299, 4.685], [8.964, 7.147, 5.424], [5.952, 0.773, 8.19], [4.638, 9.886, 1.919], [9.558, 4.041, 6.121], [7.536, 5.034, 3.907], [4.93, 5.023, 9.694], [0.557, 0.536, 6.876], [10.74, 10.305, 9.795], [7.293, 10.212, 2.021], [4.71, 6.127, 1.311], [1.973, 9.425, 8.191], [5.839, 2.922, 6.109], [6.772, 3.375, 8.893], [1.354, 3.497, 2.384], [2.324, 1.232, 9.918], [3.898, 2.996, 3.932], [10.796, 2.376, 0.434], [5.361, 1.65, 0.392], [10.241, 7.963, 8.106], [6.58, 7.945, 2.944], [7.208, 4.961, 6.658], [1.729, 9.392, 1.121], [0.504, 6.93, 4.114], [10.81, 1.69, 4.398], [3.806, 7.627, 10.067], [0.436, 8.941, 6.219], [6.613, 8.67, 5.448], [2.596, 1.256, 2.105], [0.586, 3.216, 8.169], [10.287, 4.621, 3.691], [2.794, 5.465, 3.805], [1.953, 6.675, 1.41], [3.588, 0.563, 6.887], [1.545, 3.135, 5.781], [5.546, 1.111, 3.377], [3.758, 4.698, 6.373], [8.897, 10.171, 4.463], [6.092, 0.151, 5.505], [9.272, 8.051, 10.772], [8.511, 1.92, 6.519], [2.802, 0.706, 4.6], [4.277, 10.379, 10.058], [2.83, 7.876, 6.374], [8.283, 2.615, 3.417], [1.211, 7.718, 9.997], [1.067, 5.771, 6.582]], "Sn": [[9.683, 0.768, 10.771], [2.795, 10.142, 2.722], [7.711, 1.603, 8.465], [10.401, 3.846, 9.89], [9.261, 0.901, 3.382], [10.328, 5.698, 5.396], [8.822, 7.03, 9.112], [6.955, 6.837, 6.055], [4.638, 1.529, 5.265], [1.883, 2.385, 3.924], [1.976, 2.523, 0.567], [0.229, 7.708, 0.894], [6.624, 9.87, 7.093], [10.609, 2.306, 6.47], [5.963, 10.594, 0.448], [1.116, 5.463, 2.761], [4.816, 2.525, 2.109], [5.6, 7.566, 9.15], [3.511, 6.371, 5.335], [5.988, 5.992, 2.765], [2.584, 9.307, 10.139], [6.642, 4.447, 10.649], [7.896, 8.262, 1.434], [10.432, 9.965, 7.871], [3.995, 1.11, 8.801], [2.194, 4.139, 7.499], [5.375, 4.387, 7.668]], "Zr": [[10.326, 8.721, 4.38], [3.213, 5.662, 10.822], [7.68, 3.441, 5.328], [2.332, 9.915, 5.953], [5.906, 9.786, 3.733], [1.398, 7.333, 7.943], [8.797, 4.565, 2.254]]}}, "run_times": ["r²SCAN response to a field in our DFT code, 4 runs (99 to 102 atoms): 30 to 49 s each on one H100."]}